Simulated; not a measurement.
{"material": "amorphous Sn₈₀Si₁₂Al₈ oxide", "nominal_atomic_percent": {"Al": 2.7, "O": 66.22, "Si": 4.05, "Sn": 27.03}, "how_its_cells_were_made": "The learned potential PET-MAD-S 1.6 cooled 6 melts of about 99 atoms (starting temperature 3300 to 3600 K) at 72 to 79 K/ps, with its pressure corrected to DFT's, to 45% of their starting temperature, and then to 300 K in a few ps. VASP, in r²SCAN+rVV10 without spin, then relaxed each glass's atoms and volume at 0 K. Springs kept the hot anions from pairing. So fast a quench leaves more disorder than a real glass has, and the composition may really crystallise or unmix.", "cell": "Number 6 of 6. One cell's values scatter about the glass's.", "atoms_in_the_cell": {"Al": 2, "O": 65, "Si": 4, "Sn": 27}, "structure": {"method": "A learned potential's quench, last relaxed in r²SCAN+rVV10 by our DFT code.", "cubic_cell_side_angstrom": 10.779, "positions_angstrom": {"Al": [[2.26, 8.47, 8.75], [4.83, 2.48, 7.01]], "O": [[5.17, 8.94, 5.71], [1.24, 10.65, 2.22], [5.73, 0.9, 6.59], [9.99, 0.72, 5.86], [3.79, 10.58, 4.28], [2.95, 2.39, 2.19], [3.58, 3.97, 9.96], [0.4, 8.07, 1.19], [3.28, 3.61, 7.21], [8.96, 7.35, 2.32], [0.5, 9.38, 4.36], [10.34, 4.58, 3.25], [8.03, 9.76, 5.79], [8.01, 4.91, 8.98], [7.86, 10.45, 8.71], [7.91, 5.09, 4.12], [10.32, 10.66, 0.2], [8.17, 1.75, 0.24], [6.45, 8.39, 8.0], [10.15, 2.83, 9.84], [5.38, 3.46, 3.21], [6.07, 3.59, 6.02], [6.56, 8.77, 3.1], [6.56, 5.9, 1.91], [2.88, 8.01, 4.43], [6.6, 6.51, 6.27], [3.51, 8.9, 2.03], [1.79, 0.64, 6.33], [3.17, 6.34, 6.68], [0.71, 8.1, 8.23], [3.0, 6.98, 9.39], [0.8, 4.57, 1.06], [5.67, 3.18, 8.46], [9.03, 5.16, 0.69], [4.92, 1.79, 10.63], [2.59, 9.37, 10.21], [0.38, 5.38, 8.29], [7.74, 1.58, 4.74], [6.07, 4.22, 0.1], [5.04, 9.73, 10.36], [8.88, 4.43, 6.47], [0.45, 2.55, 7.28], [1.08, 4.52, 5.41], [9.16, 7.06, 7.75], [5.72, 0.65, 2.6], [0.32, 6.76, 6.0], [8.76, 7.28, 4.9], [5.85, 7.35, 10.48], [7.62, 9.98, 0.77], [5.15, 5.8, 8.24], [1.94, 1.15, 10.63], [9.18, 10.6, 2.72], [8.17, 2.74, 2.51], [3.76, 1.01, 8.04], [0.13, 2.04, 1.64], [10.71, 0.16, 8.38], [0.94, 6.77, 3.34], [3.47, 8.99, 7.58], [3.58, 6.27, 1.26], [2.92, 4.79, 3.59], [3.82, 2.13, 5.36], [8.52, 2.09, 7.88], [8.41, 7.78, 10.46], [0.97, 2.15, 4.18], [5.19, 6.63, 3.96]], "Si": [[0.83, 0.7, 0.88], [0.33, 0.89, 7.04], [5.07, 3.29, 10.02], [10.75, 6.85, 7.62]], "Sn": [[7.25, 5.88, 10.76], [3.66, 0.41, 9.95], [1.61, 8.68, 2.89], [9.79, 5.47, 4.99], [4.26, 1.65, 3.42], [10.68, 0.39, 3.97], [6.88, 9.06, 9.85], [9.79, 3.85, 8.17], [7.12, 3.33, 4.22], [7.74, 0.73, 6.55], [4.87, 7.47, 7.05], [2.13, 6.21, 4.94], [7.94, 8.04, 6.6], [1.96, 2.8, 5.91], [3.94, 10.58, 6.36], [9.33, 8.99, 1.17], [7.28, 6.96, 3.48], [1.42, 3.55, 2.69], [3.21, 5.18, 8.48], [10.55, 6.14, 1.8], [9.21, 0.92, 9.48], [4.68, 5.28, 2.52], [3.98, 7.95, 0.25], [7.55, 0.83, 2.0], [6.76, 4.8, 7.42], [9.41, 3.24, 0.94], [4.7, 8.73, 3.74]]}}, "density": {"method": "The volume that VASP's r²SCAN+rVV10 gave after the learned potential's quench.", "known_error": "It was 4% from the measured density (root mean square) in 45 oxide glasses and dense films.", "g_per_cm3": 5.85}, "thermal_conductivity": {"method": "Calculated by the harmonic theory of Allen and Feldman, in r²SCAN+rVV10 without spin, by our plane-wave PAW DFT code. That relaxed the cell's atoms again at its volume, to 0.003 eV/Å, and found its force constants by perturbation theory, at 500 eV and Γ. They were interpolated to 4×4×4 wavevectors, with the long-ranged forces of the Born charges. A mode's diffusivity sums its couplings to the others by the heat flux, and we gave that sum's delta function a Gaussian's standard deviation of 1.2 meV, which is four spacings of the lower half of the modes. The modes have Bose–Einstein statistics, and the structure is frozen at every temperature. Anharmonicity, the long free paths of sound waves, any electrons' heat and a film's interfaces are left out.", "known_error": "It usually reads low, and it failed its check on films. For about 55 bulk oxide glasses at room temperature, it gave a median 0.8 of the measured value, and 0.65 to 1.1 for eight in ten. About a quarter of those were measured as diffusivities, which we multiplied by our own heat capacities. For 19 oxide and nitride films the median was 0.8 too, but that range was 0.5 to 1.6, and it predicted the changes between one laboratory's films no better than assuming none. In–Zn and In–Ga–Zn oxides read 0.45 to 0.75, and no oxide of Hf or Zr could be checked. Other temperatures are nearly unchecked, and the cold values can be much lower still, as Si₃N₄'s was at 100 K.", "cautions": ["Some of these results are doubtful; see the notes after them."], "at_300_k_w_per_m_k": 0.711, "along_x_y_and_z_at_300_k_w_per_m_k": [0.695, 0.754, 0.684], "by_temperature_w_per_m_k": {"100 K": 0.389, "150 K": 0.516, "200 K": 0.605, "250 K": 0.667, "300 K": 0.711, "400 K": 0.765, "500 K": 0.795, "600 K": 0.813}, "notes_on_the_results": {"cautions": ["In this cell, some interpolated modes away from Γ are imaginary, and are left out."]}}, "dielectric_response": {"method": "Perturbation theory in r²SCAN+rVV10 by our DFT code, on a shifted 2×2×2 mesh, with the ions' part from the harmonic modes at Γ. One soft mode can dominate that part in a cell.", "known_error": "These weren't themselves checked against measurements. In 356 oxide cells both constants were a median 2% above those of a method in VASP, whose static constant erred by about 25% against measured oxides. That one was 1.6 to 1.8 times too high for five of nine films with much La or Zr, and only 0.4 to 0.6 of the four highest measured constants, those of Nb₂O₅, SrTa₂O₆, LaLuO₃ and a bismuth borate.", "electronic_dielectric_constant": 3.94, "static_dielectric_constant": 12.3, "mean_born_charges_e": {"Al": 2.91, "O": -1.98, "Si": 3.32, "Sn": 4.06}}, "run_times": ["r²SCAN+rVV10 relaxation, perturbation theory with a field and Allen–Feldman sums in our DFT code (98 atoms): 621 s on 16 vCPUs (AMD EPYC)."]}